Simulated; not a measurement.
{"formula": "CaLa3O4Se3", "space_group": "Amm2", "property": "surface energy and work function", "of": {"face": "(1 0 0)", "termination": "half a plane of LaOSe, with LaO at 1.99 Å beneath it as cut"}, "method": {"name": "r²SCAN on a slab", "program": "dft", "known_error": "In our r²SCAN tests, work functions were 0.2 eV too low on average and up to 0.7 (37 faces of 16 crystals), and five elements' mean surface energies within 21% of measurement; compounds' are untested."}, "notes": ["The surface stress is rough: in our test on one face of a metal, it went from 0.8 to 1.9 N/m with the mesh and the thickness.", "The cut leaves half of one plane on each side, and a face that ends in a whole plane can have very different values.", "The cut breaks 7.1 La–O (2.32 to 2.38 Å), 7.1 La–Se (3.48 Å) and 3.5 Se–Se (2.72 Å) bonds per nm², for the two new faces together.", "The slab is bare and stoichiometric. A learned potential (PET-OMat) chose its cut and starting positions, from which r²SCAN relaxed it, with its middle held. A reconstruction may have been missed, and no other thickness was tried."], "caution": "Some of these results are doubtful; see the notes after them.", "values": {"surface_energy_J_per_m2": 0.68, "work_function_eV": null, "tensile_surface_stress_averaged_over_directions_N_per_m": 1.0, "outer_atoms_move_out_from_slab_middle_A": {"O": -0.07, "La": -0.24, "Se": 0.1}}, "structure": {"cell": {"a": 8.11, "b": 4.169, "c": 13.592}, "sites": [["Ca", "2a", 0, 0, 0], ["La", "2b", 0.5, 0, 0.0174], ["La", "4c", 0.2519, 0, 0.3432], ["O", "2a", 0, 0, 0.414], ["O", "2b", 0.5, 0, 0.4361], ["O", "4c", 0.2569, 0, 0.927], ["Se", "2b", 0.5, 0, 0.7017], ["Se", "4c", 0.1721, 0, 0.6599]], "relaxed_in": "r²SCAN", "starting_structure": "a calculated one, made by putting other elements into a structure from the Materials Project or the Crystallography Open Database and relaxing it with the learned potential PET-OMat", "slab": {"atoms": 44, "thickness_A": 16.2, "surface_cell": {"a": 4.17, "b": 13.59, "gamma": 90.0}}}, "ground_state": {"method": "r²SCAN", "program": "dft", "energy_above_hull_meV_per_atom": 43, "magnetic_order": "none"}, "notes_on_the_results": {"notes": ["The crystal has next to no gap, but the slab has one of 0.35 eV, and its Fermi level is taken at the middle of that. So its levels are unreliable, and aren't given as values.", "Another cut of this face gives 0.67 J/m², as the mean of its two sides."]}, "run_times": {"this_property": ["The learned potential PET-OMat, first guess at the structure, which DFT may not use (11 atoms): 15 s on 4 vCPUs (AMD EPYC).", "The learned potential PET-OMat, screening and relaxations of candidate slabs, 3 runs (at most 112 atoms): from 56 s (1 face) to 3.9 min (13 faces) on 16 vCPUs, summing to 6.0 min.", "r²SCAN relaxation in a fixed cell, 5 runs (cell with vacuum): from 40 s (22 atoms, 81 k-points, 6 steps) to 3.3 min (66 atoms, 15 k-points, 7 steps) on 16 vCPUs, summing to 7.8 min.", "r²SCAN single point, 2 runs: 2.9 min (11 atoms, 924 k-points) and 3.5 min (44 atoms, 42 k-points, cell with vacuum) on 4 vCPUs.", "r²SCAN single point, 7 runs: from 34 s (11 atoms, 832 k-points) to 3.6 min (66 atoms, 28 k-points, cell with vacuum) on 16 vCPUs, summing to 12 min.", "r²SCAN single point with band energies, 3 runs (cell with vacuum): from 58 s to 2.3 min (both of those: 22 atoms, 104 k-points, bands at 32 k-points) on 16 vCPUs, summing to 5.0 min.", "Together these used 8.6 vCPU-hours.", "These runs were for 5 cuts of its faces together."]}}